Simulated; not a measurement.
{"formula": "VOF3", "space_group": "Cm", "property": "spin–orbit splittings at the band edges", "method": {"name": "r²SCAN with spin–orbit coupling", "program": "dft", "known_error": "In our tests on 11 semiconductors with no atom heavier than tellurium, r²SCAN's split-off energies were typically 5% under the measured ones (in Carrier and Wei, arXiv:cond-mat/0403409), while its gaps are usually too narrow, and its spin splittings have had only one test against measurement (Sakano et al., arXiv:1205.3005)."}, "notes": ["The bands, and so the gap, were made self-consistent with spin–orbit coupling, with no atom moved.", "Coordinates of k are in the reciprocal axes of the conventional cell.", "The remaining notes are on the crystal's structure and ground state.", "In our tests on thirteen oxides of pentavalent V, the gap in r²SCAN was from 13% narrower than the measured one to 30% wider, and more often wider."], "structure": {"cell": {"a": 5.573, "b": 7.812, "c": 11.139, "beta": 92.6}, "sites": [["V", "2a", 0, 0, 0], ["V", "2a", 0.0258, 0, 0.4954], ["V", "2a", 0.4433, 0, 0.2475], ["V", "2a", 0.5246, 0, 0.7476], ["O", "2a", 0.2007, 0, 0.9066], ["O", "2a", 0.2241, 0, 0.149], ["O", "2a", 0.2244, 0, 0.3962], ["O", "2a", 0.7372, 0, 0.6603], ["F", "2a", 0.2615, 0, 0.6424], ["F", "2a", 0.6948, 0, 0.1599], ["F", "2a", 0.7225, 0, 0.9015], ["F", "2a", 0.7558, 0, 0.4082], ["F", "4b", 0.0048, 0.2129, 0.5382], ["F", "4b", 0.4555, 0.2864, 0.0379], ["F", "4b", 0.4736, 0.2126, 0.2907], ["F", "4b", 0.4784, 0.2131, 0.7853]], "relaxed_in": "r²SCAN+rVV10", "starting_structure": "a calculated one from the Materials Project"}, "values": {"r²SCAN_gap_without_the_coupling_eV": 3.45, "r²SCAN_gap_with_the_coupling_eV": 3.45, "valence_top_at": "near k = (0.67, 0, 0)", "conduction_bottom_at": "near k = (0.21, 0.96, −0.17)", "valence_spin_splitting_meV": 1, "conduction_spin_splitting_meV": 1}, "ground_state": {"method": "r²SCAN+rVV10", "program": "dft", "energy_above_hull_meV_per_atom": 15, "magnetic_order": "none"}, "notes_on_the_results": {"notes": ["Without the coupling, neither edge is a threefold level that lies clear of the other bands, so no split-off energy is given.", "Spins at the valence edge: the band's two branches lie within 1 meV of each other. The edge is a valley away from the k-points at which time reversal makes them meet, so it has no linear coefficient.", "Spins at the conduction edge: the band's two branches lie within 1 meV of each other. The edge is a valley away from the k-points at which time reversal makes them meet, so it has no linear coefficient.", "The remaining notes are on the crystal's structure and ground state.", "The crystal's relaxation began in space group P1 with 20 atoms in the primitive cell, and ended within 0.03 Å of the higher symmetry of space group Cm.", "The crystal lies 15 meV per atom above another structure of this formula, one from our own calculations in space group P2_1/c."]}, "run_times": {"this_property": ["r²SCAN single point (20 atoms, 40 k-points): 38 s on 4 vCPUs (Intel Xeon).", "r²SCAN single point (20 atoms, 192 k-points): 17 s on 16 vCPUs (AMD EPYC).", "r²SCAN single point with band energies, 2 runs (20 atoms, 40 k-points): 7 s (bands at 54 k-points) and 18 s (bands at 155 k-points) on 16 vCPUs (AMD EPYC).", "r²SCAN single point with band energies (20 atoms, 40 k-points, bands at 15 k-points): 33 s on 4 vCPUs (Intel Xeon).", "r²SCAN+SOC single point with band energies (20 atoms, 40 k-points, with a search for the band edges over many further k-points): 52 s on 16 vCPUs (AMD EPYC).", "Together these used 30 vCPU-minutes."]}}